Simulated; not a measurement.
{"formula": "Na3AsS4", "space_group": "P-42_1c", "property": "relaxed structure and formation energy", "method": {"name": "r²SCAN", "program": "dft", "known_error": "On compounds other than oxides and halides in our tests, it missed measured formation enthalpies by 0.06 eV per atom and volumes by 1.6% on average. Its competing phases and elements may have used any of our builds. Put on one zero, their energies agreed within 0.13 meV per atom in nine of ten, but about one magnetic run in fifty ended in another state."}, "notes": ["A learned potential took the relaxation's first steps, and DFT finished it. No distortion of lower symmetry was looked for, except any that an order of spins or orbitals brings, so the crystal may be unstable against one.", "The hull is built from a list of measured and predicted phases of these elements, in the same method. Most of those were relaxed by a learned potential and then loosely by DFT, which in a few left the potential's cell as it was.", "A label such as Na1 counts that element's sites, in the structure's order.", "The gap in r²SCAN is typically 20 to 30% too narrow, by our tests."], "caution": "Some of these results are doubtful; see the notes after them.", "structure": {"cell": {"a": 7.008, "c": 7.177}, "sites": [["Na", "2a", 0, 0, 0], ["Na", "4d", 0, 0.5, 0.0762], ["As", "2b", 0, 0, 0.5], ["S", "8e", 0.1608, 0.1983, 0.3269]], "relaxed_in": "r²SCAN", "before_relaxation": {"source": "a calculated one from the Open Quantum Materials Database", "space_group": "P-42_1c", "cell": {"a": 7.038, "c": 7.164}, "sites": [["Na", "2a", 0, 0, 0], ["Na", "4d", 0, 0.5, 0.079], ["As", "2b", 0, 0, 0.5], ["S", "8e", 0.1612, 0.1994, 0.3248]]}}, "values": {"formation_energy_eV_per_atom": -0.926, "energy_above_hull_meV_per_atom": 0, "cohesive_energy_eV_per_atom": 3.17, "band_gap_eV": 1.96, "gap_is_direct": true, "least_direct_gap_eV": 1.96, "density_g_per_cm3": 2.56, "volume_Å3_per_atom": 22.03, "magnetic_order": "none", "dimensions_of_bonding": 3, "is_polar": false, "nearest_neighbours_Å": {"As–S": 2.18, "Na–S": 2.84}, "neighbours": {"Na1": "8 S (4 at 2.95 and 4 at 3.42 Å) [NaS₈ triangular dodecahedron]", "Na2": "6 S (2 at 2.84, 2 at 2.99 and 2 at 3.00 Å)", "As": "4 S at 2.18 Å [AsS₄ tetrahedron]", "S": "1 As at 2.18 Å and 5 Na (4 at 2.84 to 3.00 and 1 at 3.42 Å)"}, "shortest_distances_of_other_pairs_Å": {"Na–Na": 3.55, "Na–As": 3.55}, "lowest_mixture_of_other_formulas": [{"formula": "Na3AsS3", "space_group": "P2_13", "share_of_atoms": 0.438, "formation_energy_eV_per_atom": -1.018, "structure_is_from": "the Materials Project"}, {"formula": "Na2AsS3", "space_group": "C2/m", "share_of_atoms": 0.375, "formation_energy_eV_per_atom": -0.845, "structure_is_by_analogy": true}, {"formula": "NaS2", "space_group": "I-42d", "share_of_atoms": 0.188, "formation_energy_eV_per_atom": -0.709, "structure_is_from": "the Materials Project"}], "energy_above_that_mixture_meV_per_atom": -31}, "notes_on_the_results": {"notes": ["Through its 8 S, Na1 shares faces with 4 Na, edges with 4 Na and 2 As, and corners with 12 Na and 4 As. Through its 6 S, Na2 shares faces with 2 Na, edges with 4 Na and 2 As, and corners with 10 Na (Na–S–Na 121 to 144°) and 2 As. Through its 4 S, As shares edges with 6 Na, and corners with 8 Na.", "The formation energy is relative to bcc Na, black As (not its usual form) and orthorhombic S₈.", "Another structure of this formula, one built by analogy with a form of Na₃SbS₄, in space group I-43m, lies 5 meV per atom above the crystal, which counts as a tie, and has nearly the same volume.", "The relaxed crystal is itself among the listed phases, one built by analogy with a form of Na₃PS₄.", "No moments survive from a start with parallel spins.", "The band gap is direct, at Γ."]}, "run_times": {"relaxation_and_ground_state": ["The learned potential PET-MAD, first guess at the structure, which DFT may not use (16 atoms): 18 s on 4 vCPUs (AMD EPYC).", "r²SCAN single point, 2 runs (16 atoms): 27 s (36 k-points, spin-polarised) and 30 s (108 k-points) on 4 vCPUs (Intel Xeon).", "r²SCAN relaxation (16 atoms, 36 k-points, 4 steps): 30 s on 4 vCPUs (Intel Xeon).", "r²SCAN single point with band energies (16 atoms, 36 k-points, bands at 42 k-points): 10 s on 16 vCPUs (Intel Xeon).", "r²SCAN single point with band energies (16 atoms, 36 k-points, bands at 3 k-points): 19 s on 4 vCPUs (Intel Xeon).", "Together these used 11 vCPU-minutes."]}}